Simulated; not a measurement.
{"formula": "TiN", "space_group": "Fm-3m", "property": "dilute substitutional solute", "of": {"solute": "Si"}, "method": {"name": "r²SCAN supercell, relaxed in a fixed cell and corrected for its strain", "program": "dft", "known_error": "In pure non-magnetic metals, plain r²SCAN missed 22 measured heats of solution by 0.13 eV on average and up to 0.5, 32 changes of volume by 0.6 Å³ and up to 3.8, with transition metals' the worst, and 18 bindings with a vacancy by 0.07 eV and up to 0.2, and all three heats at saturation were 0.3 to 0.7 eV too high; no compound was checked."}, "notes": ["One atom of Si took the place of one of Ti or N in a supercell of 72 atoms that repeats every 9.5 Å, and the atoms were relaxed in the fixed cell. Each of two unlike sites was calculated.", "No site between the atoms was calculated. Each relaxation kept its starting symmetry, so a lower form with less would have been missed. Zero-point motion and the entropy of vibrations are left out."], "structure": {"cell": {"a": 4.232}, "sites": [["Ti", "4a", 0, 0, 0], ["N", "4b", 0.5, 0.5, 0.5]], "relaxed_in": "r²SCAN", "starting_structure": "a measured one from the Crystallography Open Database"}, "values": {"replaces": "Ti", "heat_of_solution_from_its_element_eV": 1.0, "chemical_potential_of_the_replaced_atom_for_that_heat_from_its_element_eV": -2.86, "heat_of_solution_at_saturation_eV": 2.22, "change_of_volume_Å3_per_solute_atom": -2.8, "strongest_binding_with_a_neighbouring_vacancy_that_is_not_rare_at_that_chemical_potential_eV": -0.02, "that_vacancy_is_of": "Ti"}, "ground_state": {"method": "r²SCAN", "program": "dft", "energy_above_hull_meV_per_atom": 0, "magnetic_order": "none"}, "notes_on_the_results": {"notes": ["Its heat of solution on Ti is 1.00 eV, counted from Si (space group Fd-3m). That is for the growth of the host that favours the solute most, with a chemical potential, counted from the element at 0 K, of −2.86 eV for Ti, in equilibrium with N₂ gas at 1000 K and 1 bar. It would be 4.11 eV on N, in the growth that favours each. So those differences aren't site preferences. In a growth in which the host is poorest in Ti, the Si prefers the site of Ti to that of N by 4.99 eV. In a growth in which the host is poorest in N, the Si prefers the site of Ti to that of N by 1.21 eV. At saturation the heat on Ti is 2.22 eV, with chemical potentials, counted from the elements at 0 K, of 0.00 eV for Si and −1.64 eV for Ti, in equilibrium with elemental Si and solid Si₃N₄ from the Materials Project. The higher that is, the less dissolves.", "Relaxing moves the nearest atoms: 6 N by 0.17 Å inwards on average. By the cell's stress and the host's bulk modulus, each atom of Si would shrink the crystal by 2.8 Å³, or 30% of a mean atom's volume. No moment was put on the solute.", "Its binding energy with a vacancy of Ti at 2.99 Å is −0.02 eV, which is too little to tell from none. There the Si, which is on Ti, moves 0.22 Å towards the empty site. With other neighbours it is −0.20 eV for N at 2.12 Å. Each is counted from the solute and the vacancy in cells of their own, with every cell corrected for its strain. A lone vacancy takes 0.17 eV on Ti and 2.02 eV on N, in the growth for which the heat of solution is given. A kind that takes over 0.3 eV more than the cheapest is rare, and its binding doesn't count."]}, "run_times": {"this_property": ["Choice of a supercell: 6 s on 16 vCPUs (Intel Xeon).", "r²SCAN single point, 3 runs (2 atoms, 7,776 k-points): 40 to 46 s each on 4 vCPUs (Intel Xeon), summing to 2.1 min.", "r²SCAN single point, 12 runs: from 24 s (71 atoms, 3×3×3 k-mesh, spin-polarised) to 5.6 min (71 atoms, 6×6×6 k-mesh) on 16 vCPUs (AMD EPYC), summing to 20 min.", "r²SCAN relaxation in a fixed cell, 12 runs (3×3×3 k-mesh): from 18 s (72 atoms, 4 steps) to 2.1 min (71 atoms, 8 steps) on 16 vCPUs (AMD EPYC), summing to 9.2 min.", "Together these used 8.1 vCPU-hours.", "Its runs, timed or not, include those on the perfect crystal, but not any shared ones behind its elements' energies and its competing phases."]}}